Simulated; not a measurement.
{"formula": "Mg3Pd6Al", "space_group": "P2_1/m", "property": "Bader charges", "method": {"name": "r²SCAN, with Bader's analysis of the density", "program": "our DFT code", "known_error": "In our tests on over 100 crystals, our DFT code's and VASP's mean charges of an element differed by 0.01 e in the median, and by about 0.3 e at most, in perchlorates, where our DFT code's match a calculation with all the electrons."}, "notes": ["Sites are numbered by element in the order of the structure's list, and are given only where an element's atoms differ by 0.05 e or more.", "A Bader charge is not an oxidation state: in a salt it's usually smaller, and in an alloy it also counts how the atoms share the space.", "Our own script averages the atoms' charges, and gives any maximum of the density on a bond between two like atoms of a non-metal or metalloid to those atoms.", "Electrons between the atoms, as in an electride, count as an atom's unless the density has a maximum there."], "structure": {"cell": {"a": 7.492, "b": 4.497, "c": 9.556, "beta": 109.45}, "sites": [["Mg", "2e", 0.0334, 0.25, 0.3853], ["Mg", "2e", 0.2799, 0.25, 0.9889], ["Mg", "2e", 0.8668, 0.25, 0.7905], ["Pd", "2e", 0.167, 0.25, 0.6803], ["Pd", "2e", 0.3539, 0.25, 0.3083], ["Pd", "2e", 0.5667, 0.25, 0.8682], ["Pd", "2e", 0.6502, 0.25, 0.1813], ["Pd", "2e", 0.7385, 0.25, 0.495], ["Pd", "2e", 0.9589, 0.25, 0.0844], ["Al", "2e", 0.4534, 0.25, 0.592]], "relaxed_in": "r²SCAN", "starting_structure": "a calculated one from the Alexandria database"}, "values": {"mean_charges_e": {"Mg": 1.59, "Pd": -1.1, "Al": 1.83}, "charges_of_unlike_sites_e": {"Pd1": -1.23, "Pd2": -1.25, "Pd3": -1.03, "Pd4": -0.51, "Pd5": -1.31, "Pd6": -1.27}, "mean_basin_volumes_Å3": {"Mg": 5.4, "Pd": 21.5, "Al": 6.6}}, "ground_state": {"method": "r²SCAN", "program": "our DFT code", "energy_above_hull_meV_per_atom": 58, "magnetic_order": "none"}, "run_times": {"this_property": ["Our DFT code, r²SCAN single point with Bader charges (20 atoms, 280 k-points): 41 s on 16 vCPUs (Intel Xeon)."]}}